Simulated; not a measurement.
{"formula": "MnFe5Al4", "space_group": "Pmm2", "property": "altermagnetism and spin splitting", "method": {"name": "r²SCAN", "program": "dft", "known_error": "Its classing of a given order agreed with a second analysis for all 137 antiferromagnets in our tests, so it is as sure as the calculated order and structure."}, "notes": ["These values belong to the calculated collinear order, which may well not be the real one, and another order would have others.", "In the calculated order, spins are parallel out to 2.62 Å, and opposed in all of the Fe2–Mn pairs at 2.65 Å and in none of the Fe2–Fe3 pairs at 3.70 Å. An element's sites are numbered as they come in the structure. The real crystal's pattern can be another.", "The remaining notes are on the crystal's structure and ground state.", "r²SCAN puts the magnetic metals Cr, Fe and Co too low in energy beside many of their compounds, so one that has been made can seem unstable, most of all where that element is among its competing phases.", "r²SCAN can give a metal moments that are too large, or that the real one lacks, and can choose the wrong order."], "caution": "The crystal's structure or ground state is in some doubt; see the notes after the results.", "structure": {"cell": {"a": 2.622, "b": 13.083, "c": 3.736}, "sites": [["Mn", "1a", 0, 0, 0], ["Fe", "1d", 0.5, 0.5, 0.4953], ["Fe", "2h", 0.5, 0.1012, 0.4947], ["Fe", "2h", 0.5, 0.3004, 0.4968], ["Al", "2g", 0, 0.1976, 0.997], ["Al", "2g", 0, 0.3993, 0.9954]], "relaxed_in": "r²SCAN", "starting_structure": "a calculated one from the Alexandria database"}, "values": {"is_altermagnet": false, "largest_spin_moment_within_a_sphere_μB": 3.49}, "ground_state": {"method": "r²SCAN", "program": "dft", "energy_above_hull_meV_per_atom": 81, "magnetic_order": "antiferromagnetic"}, "notes_on_the_results": {"notes": ["It isn't an altermagnet, since a translation takes one spin's atoms to the other's, which makes the two spins' bands the same at every k-point. None of the orders that were searched is one.", "The remaining notes are on the crystal's structure and ground state.", "The crystal's structure is within 0.1 Å of space group Pmmm.", "The crystal's relaxation began in space group P4/mmm with 10 atoms in the primitive cell, and didn't keep that symmetry.", "Against the structure on which the magnetic orders were first compared, the lowest one's relaxation strains the crystal by up to 19.6% and shifts atoms by up to 0.09 Å."]}}